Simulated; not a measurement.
{"formula": "Na2Mn2O3", "space_group": "P4_32_12", "property": "dielectric response", "method": {"name": "r²SCAN+U (U = 1.7 eV on Mn) finite displacements for the vibrations and the Born charges, by forces and Berry phases, and HSE06 perturbation theory for the electronic permittivity, at 0 K, in its magnetic order", "program": "dft", "known_error": "In our tests of this method on magnetic insulators in which HSE06 gave a value, most of them with a U, the electronic permittivity was typically 5% from the measured one (12 crystals, whose mean errors reached 10%), and the static one typically 7% (15, many measured at room temperature, whose mean errors reached 21%)."}, "notes": ["Perturbation theory here doesn't take r²SCAN with spin, so the electronic permittivity is HSE06's, on the same structure.", "The indices and the reflectance, at normal incidence, hold well below the gap and above the vibrations, and the polarisability is by Clausius and Mossotti's relation. A single permittivity is a mean over directions, and the single index and the reflectance follow from the mean electronic permittivity. The principal indices are listed lowest first, and the birefringence is their spread.", "Tensors have x along a and y in the plane of a and b, and a Born tensor is that of the atom at its site's listed position, with a row for each direction of the field. An element's sites are numbered in the structure's order.", "The listed frequencies are harmonic, at Γ and transverse, with each degenerate set given once. Stability away from Γ wasn't calculated.", "The static permittivity is for a cell that keeps its shape, so it leaves out any part from a piezoelectric strain.", "The remaining notes are on the crystal's structure and ground state.", "In our tests on oxides of divalent Mn or Ni, the gap in r²SCAN with a U was mostly too narrow, by up to 1.8 eV.", "r²SCAN+U can choose the wrong magnetic order, or give one to a crystal that really has none."], "caution": "Some of these results are doubtful; see the notes after them.", "structure": {"cell": {"a": 6.384, "c": 9.256}, "sites": [["Na", "8b", 0.0208, 0.2373, 0.3637], ["Mn", "8b", 0.0402, 0.2582, 0.8862], ["O", "4a", 0.688, 0.688, 0], ["O", "8b", 0.0047, 0.2557, 0.1077]], "relaxed_in": "r²SCAN+U (U = 1.7 eV on Mn)", "starting_structure": "a measured one from the Crystallography Open Database"}, "values": {"static_permittivity": 9.18, "electronic_permittivity": 3.45, "ionic_permittivity": 5.73, "refractive_index": 1.86, "principal_refractive_indices": [1.854, 1.854, 1.863], "birefringence": 0.008, "reflectance_below_the_gap": 0.09, "electronic_polarisability_Å3_per_formula_unit": 10.1, "static_permittivity_tensor": [[9.43, 0, 0], [0, 9.43, 0], [0, 0, 8.69]], "electronic_permittivity_tensor": [[3.44, 0, 0], [0, 3.44, 0], [0, 0, 3.47]], "born_charges_e": [{"site": "Na", "mean": 1.04, "tensor": [[1.05, -0.01, 0.04], [0.04, 1.05, 0.02], [-0.01, -0.02, 1.03]]}, {"site": "Mn", "mean": 1.95, "tensor": [[1.95, 0.19, 0.16], [0.36, 1.91, 0.08], [0.36, -0.09, 2.0]]}, {"site": "O1", "mean": -2.05, "tensor": [[-2.01, 0.49, -0.55], [0.49, -2.01, 0.55], [-0.57, 0.57, -2.12]]}, {"site": "O2", "mean": -1.97, "tensor": [[-2.17, 0.8, 0.28], [0.59, -1.78, -0.08], [0.19, -0.02, -1.97]]}], "infrared_active_frequencies_cm-1": [92, 97, 120, 135, 138, 146, 158, 162, 178, 189, 192, 198, 211, 226, 257, 267, 275, 275, 291, 316, 332, 346, 388, 389, 429, 464, 469, 524, 595, 605], "permittivity_that_each_adds": [0.18, 0.0, 1.15, 0.23, 0.2, 0.0, 0.13, 0.03, 0.0, 0.06, 0.05, 0.0, 0.0, 0.01, 0.0, 0.27, 0.03, 0.31, 0.07, 1.05, 0.04, 0.15, 0.03, 0.67, 0.57, 0.15, 0.04, 0.14, 0.09, 0.06], "other_optical_frequencies_cm-1": [61, 81, 86, 123, 133, 143, 149, 150, 154, 160, 181, 188, 224, 227, 234, 252, 261, 275, 275, 295, 311, 325, 332, 347, 390, 396, 417, 451, 459, 559, 568], "highest_polar_longitudinal_frequency_cm-1": 640}, "ground_state": {"method": "r²SCAN+U", "program": "dft", "energy_above_hull_meV_per_atom": 0, "magnetic_order": "antiferromagnetic"}, "notes_on_the_results": {"notes": ["Of the 5.73 that the ions add to the mean permittivity, 1.15 comes from the vibration at 120 cm⁻¹ (kinetic energy 36% Na, 36% O and 29% Mn), 1.05 from that at 316 cm⁻¹ (72% O and 23% Na) and 0.67 from that at 389 cm⁻¹ (82% O and 17% Mn). The lowest vibration that adds 0.1 or more is at 92 cm⁻¹ (49% Mn, 30% O and 21% Na), and adds 0.18. The polar vibrations' mean frequency, weighted by what each adds and taken over inverse squares, is 187 cm⁻¹.", "The lowest optical vibration's kinetic energy is 46% Mn, 31% Na and 23% O, and the highest one's 92% O.", "Where the gap without exact exchange is narrow or closed, as it is here, HSE06's electronic permittivity can be far off.", "For comparison, the crystal was relaxed again and calculated wholly in PBEsol, with a U of 3.9 eV on Mn. Its volume there is 0.9% larger. Its gap on the k-mesh is then 1.06 eV. That gives a mean electronic permittivity of 4.01 and a static one of 9.86, with the lowest vibration at 70 cm⁻¹. That relaxation, and any run in PBEsol with phonons or Berry phases, count in this record's times, but not in its values.", "The remaining notes are on the crystal's structure and ground state.", "Learned potentials relaxed some other structures of this formula and put them higher, and DFT didn't calculate them, so one may still be lower.", "The lowest calculated mixture of competing phases rests on the fitted energy of Mn, with which that metal's compounds are usually off by 0.1 eV for each of its atoms, and seldom by over 0.3. Alloys and other metal-rich compounds of Mn are left out in r²SCAN+U, and one of them might lower the mixture."]}, "run_times": {"this_property": ["r²SCAN+U finite-difference Γ-point phonons with their ground state (28 atoms, 64 k-points, spin-polarised): 24 min on 16 vCPUs (Intel Xeon).", "r²SCAN+U single point with Berry-phase polarisation, 22 runs (28 atoms, 144 k-points, spin-polarised): 63 s to 3.2 min each on 16 vCPUs (Intel Xeon), summing to 45 min.", "HSE06 single point (28 atoms, 36 k-points, spin-polarised): 2.6 min on 16 vCPUs (Intel Xeon).", "HSE06 DFPT permittivity and Born charges with their ground state (28 atoms, 36 k-points, further k-points of its own for the field's response, spin-polarised): 29 min on 32 vCPUs (Intel Xeon).", "PBEsol+U single point (28 atoms, 36 k-points, spin-polarised): 48 s on 4 vCPUs (Intel Xeon).", "PBEsol+U single point (28 atoms, 96 k-points, spin-polarised): 35 s on 16 vCPUs (Intel Xeon).", "PBEsol+U relaxation (28 atoms, 36 k-points, spin-polarised, 5 steps): 25 s on 16 vCPUs (Intel Xeon).", "PBEsol+U single point with band energies, 2 runs (28 atoms, 96 k-points, spin-polarised): 54 s (bands at 28 k-points) and 71 s (bands at 66 k-points) on 16 vCPUs (Intel Xeon).", "PBEsol+U DFPT Γ-point phonons, permittivity and Born charges with their ground state (28 atoms, 64 k-points, further k-points of its own for the field's response, spin-polarised): 9.7 min on 16 vCPUs (Intel Xeon).", "Together these used 38 vCPU-hours."]}}